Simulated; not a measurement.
{"formula": "SrCa2Pt2", "space_group": "P4/mbm", "property": "relaxed structure and formation energy", "method": {"name": "r²SCAN", "program": "our DFT code", "known_error": "On alloys and other crystals with few anions or none in our tests, it missed measured formation enthalpies by 0.05 eV per atom and volumes by 1.5% on average. Its competing phases and elements may have used any of our builds. Put on one zero, their energies agreed within 0.13 meV per atom in nine of ten, but about one magnetic run in fifty ended in another state."}, "notes": ["A learned potential took the relaxation's first steps, and DFT finished it. No distortion of lower symmetry was looked for, except any that an order of spins or orbitals brings, so the crystal may be unstable against one.", "The values with spin–orbit coupling rest on a further run, with no atom moved. All the others leave it out. In our tests on six compounds, our DFT code and VASP differed by 0.01 eV per atom on average in the coupling's effect on the formation energy.", "The hull is built from a list of measured and predicted phases of these elements, in the same method. Most of those were relaxed by a learned potential and then loosely by DFT, which in a few left the potential's cell as it was.", "In our tests the cohesive energies of 22 transition metals missed by 0.4 eV per atom on average, and a compound carries its elements' errors in proportion.", "The states at the Fermi level are averaged over about 0.1 eV.", "The formation energy is relative to fcc Sr (ferromagnetic in r²SCAN, unlike the real metal; the moments lower that metal by about 8 meV per Sr atom), fcc Ca and fcc Pt."], "structure": {"cell": {"a": 7.856, "c": 4.181}, "sites": [["Sr", "2a", 0, 0, 0], ["Ca", "4h", 0.1583, 0.6583, 0.5], ["Pt", "4g", 0.3753, 0.8753, 0]], "relaxed_in": "r²SCAN", "before_relaxation": {"source": "a calculated one from the Alexandria database", "space_group": "P4/mbm", "cell": {"a": 7.95, "c": 4.142}, "sites": [["Sr", "2a", 0, 0, 0], ["Ca", "4h", 0.1575, 0.6575, 0.5], ["Pt", "4g", 0.3737, 0.8737, 0]]}}, "values": {"formation_energy_eV_per_atom": -0.806, "energy_above_hull_meV_per_atom": 74, "cohesive_energy_eV_per_atom": 4.27, "band_gap_eV": 0.0, "states_at_fermi_level_per_eV_per_atom": 0.18, "unenhanced_sommerfeld_coefficient_mJ_per_K2_per_mol_of_atoms": 0.43, "density_g_per_cm3": 7.18, "volume_Å3_per_atom": 25.8, "magnetic_order": "none", "formation_energy_with_spin_orbit_eV_per_atom": -0.755, "band_gap_with_spin_orbit_eV": 0.0, "states_at_fermi_level_with_spin_orbit_per_eV_per_atom": 0.2, "dimensions_of_bonding": 3, "is_polar": false, "nearest_neighbours_Å": {"Pt–Pt": 2.77, "Ca–Pt": 3.06, "Sr–Pt": 3.11}, "neighbours": {"Sr": "4 Pt at 3.11 Å and 8 Ca at 3.62 Å [distorted cuboctahedron]", "Ca": "6 Pt (4 at 3.06 and 2 at 3.19 Å), 1 Ca at 3.52 Å and 4 Sr at 3.62 Å", "Pt": "1 Pt at 2.77 Å, 6 Ca (4 at 3.06 and 2 at 3.19 Å) and 2 Sr at 3.11 Å"}, "lowest_mixture_of_other_formulas": [{"formula": "Sr2Ca3Pt4", "space_group": "P2_1/c", "share_of_atoms": 0.45, "formation_energy_eV_per_atom": -0.931, "structure_is_from": "Alexandria"}, {"formula": "SrCaPt", "space_group": "Pnma", "share_of_atoms": 0.3, "formation_energy_eV_per_atom": -0.775, "structure_is_by_analogy": true}, {"formula": "Ca3Pt2", "space_group": "R-3", "share_of_atoms": 0.25, "formation_energy_eV_per_atom": -0.911, "structure_is_from": "the Materials Project"}], "energy_above_that_mixture_meV_per_atom": 74}, "notes_on_the_results": {"notes": ["Another structure of this formula, one built by analogy with a form of Ca₂MgPt₂, in space group Immm, lies 37 meV per atom above the crystal.", "No lower state came from starting with parallel spins.", "Its electrons could fill whole bands, but these overlap the next by at least 0.78 eV."]}, "run_times": {"relaxation_and_ground_state": ["The learned potential PET-MAD, first guess at the structure, which DFT may not use (10 atoms): 13 s on 4 vCPUs (Intel Xeon).", "Our DFT code, r²SCAN single point, 5 runs (10 atoms): from 11 s (32 k-points, spin-polarised) to 25 s (160 k-points, spin-polarised, light settings) on 4 vCPUs (Intel Xeon), summing to 93 s.", "Our DFT code, r²SCAN relaxation (10 atoms, 160 k-points, 5 steps): 15 s on 16 vCPUs (Intel Xeon).", "Our DFT code, r²SCAN single point with band energies (10 atoms, 180 k-points, bands at 108 k-points): 14 s on 16 vCPUs (Intel Xeon).", "Our DFT code, r²SCAN single point with density of states (10 atoms, 108 k-points, 864-point k-mesh for the density of states): 25 s on 16 vCPUs (Intel Xeon).", "Our DFT code, r²SCAN+SOC single point with density of states (10 atoms, 108 k-points, 864-point k-mesh for the density of states): 39 s on 16 vCPUs (Intel Xeon).", "Together these used 32 vCPU-minutes."]}}